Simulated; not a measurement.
{"formula": "AgCu2F6", "space_group": "C2/m", "property": "a calculation that gave no result", "of": {"calculation": "a search for hops corrected by DFT", "settings": {"ion": "Ag", "by": "interstitial", "directions": 3}}, "method": {"name": "a search for hops corrected by DFT, for the crystal as relaxed in r²SCAN", "program": "UPET 0.3.1, and the DFT code"}, "notes": ["The remaining notes are on the crystal's structure and ground state.", "Without a U, r²SCAN can turn an insulating oxide or halide with moments into a metal.", "r²SCAN can give a metal moments that are too large, or that the real one lacks, and can choose the wrong order."], "structure": {"cell": {"a": 5.452, "b": 8.634, "c": 4.875, "beta": 90.06}, "sites": [["Ag", "2a", 0, 0, 0], ["Cu", "4h", 0, 0.3314, 0.5], ["F", "4i", 0.3747, 0, 0.7178], ["F", "8j", 0.165, 0.1788, 0.2842]], "relaxed_in": "r²SCAN", "starting_structure": "a calculated one from the Alexandria database"}, "ground_state": {"method": "r²SCAN", "program": "dft", "energy_above_hull_meV_per_atom": 15, "magnetic_order": "ferromagnetic"}, "notes_on_the_results": {"notes": ["No barrier is given for interstitial Ag in all three directions, since DFT didn't settle the saddle in 10 steps from the learned potential's structure. The search ran in the learned potential PET-OMat, in a supercell of 54 atoms that repeats every 8.6 Å, with the crystal's lattice held. The interstitial is neutral, since the crystal is a metal. As the potential relaxes it, without DFT, the interstitial can rest in several forms. Form A is at (0.00, 0.33, 0.00), with 6 F at 2.36 Å, 2 Cu at 2.84 Å and 3 Ag at 2.92 to 3.24 Å. Form B, which is 0.40 eV higher, is a pair of Ag atoms 2.74 Å apart that share one Ag site. Form C, which is 0.66 eV higher, is at (0.06, 0.00, 0.51), with 6 F at 2.30 to 2.59 Å, 4 Cu at 2.87 to 2.97 Å and 2 Ag at 2.69 to 2.74 Å. Energies are counted from the interstitial's lowest form, and the potential's values, with the same correction for the cell's size, are in brackets. Those values, all of the potential's other figures below and the lengths of the hops come from structures that the potential relaxed and DFT didn't. The interstitial's hops calculated in r²SCAN are one from form A to form C, of 3.71 Å, with its saddle at 0.93 eV (0.93); one from form B to form C, in which 2 atoms move together, by 2.71 and 1.27 Å, at 0.93 eV (0.93); one from form A to form C, of 3.66 Å, at 0.94 eV (0.97). DFT's steps broke off before they had settled the saddle at 0.94 eV, so that energy is only the last step's, and is no result. The potential's own energies, on structures that it relaxed and DFT didn't, give 0.93 eV. Taken as they stand, DFT's give a path in all three directions at 0.93 eV, which includes −0.08 eV for the cell's size, from structures that the potential relaxed and DFT didn't. That figure comes from a run that broke down, so it is no result. The path also needs 1 other kind of hop, with a lower saddle, which only the potential calculated. As the potential relaxes it, form C has equivalent places 0.7 Å apart, which the search counts as one. No saddle was sought for the step between them, so if the path needs that step, the barrier may be higher. For such a defect a potential can be much farther from DFT than for a simple ion in a salt. In the supercell the potential has 0.22 eV for the saddle that limits its own easiest path, and on the same structures, with no atom moved, a second potential, MACE-MPA-0, has 0.21 eV.", "The remaining notes are on the crystal's structure and ground state.", "The crystal's relaxation began in space group P-31m with 9 atoms in the primitive cell, and didn't keep that symmetry."]}, "run_times": {"this_calculation": ["The learned potential PET-OMat, relaxations and nudged elastic bands for an interstitial's hops, then single points of the smaller cell in MACE-MPA-0 (55 atoms, at least 16 paths, minima and saddles relaxed again with 325 atoms): 23 min on 16 vCPUs (AMD EPYC).", "The learned potential PET-OMat, finite-difference Hessian to precondition DFT's steps, 4 runs (55 atoms): 31 to 56 s each on 4 vCPUs, summing to 2.6 min.", "r²SCAN single point, 17 runs (55 atoms, 100 k-points, spin-polarised): 3.0 to 11 min each on 16 vCPUs, summing to 1.7 h.", "Together these used 33 vCPU-hours."]}}